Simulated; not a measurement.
{"formula": "Tl7Ag36Te22", "space_group": "Fm-3m", "property": "vacancy", "of": {"defect": "Ag vacancy", "site": ["Ag", "96k", 0.1318, 0.1318, 0.258], "charge": 0}, "method": {"name": "r²SCAN+rVV10 supercell, relaxed in a fixed cell", "program": "dft", "known_error": "In 25 pure metals the vacancy's energy was 0.3 eV from the measured one on average and up to 1.1 eV off; no alloy or metallic compound was checked, and of magnetic compounds only two oxides, whose O vacancies were 0.3 and 0.9 eV too high."}, "notes": ["It is in a supercell of 65 atoms that repeats every 13.2 Å.", "In the compound the chemical potential of Ag is at most its element's, and wherever it is lower, the vacancy costs less by as much.", "An element's sites are numbered in the order in which the structure lists them.", "The values leave out spin–orbit coupling."], "values": {"formation_energy_with_its_atom_put_in_its_element_eV": 0.5, "the_same_with_no_atom_moved_eV": 0.61, "element_as": "fcc Ag (space group Fm-3m)", "change_of_net_moment_muB": 0.0}, "structure": {"cell": {"a": 18.605}, "sites": [["Tl", "4a", 0, 0, 0], ["Tl", "24e", 0.2348, 0, 0], ["Ag", "48h", 0, 0.1941, 0.1941], ["Ag", "96k", 0.1318, 0.1318, 0.258], ["Te", "8c", 0.25, 0.25, 0.25], ["Te", "32f", 0.1088, 0.1088, 0.1088], ["Te", "48i", 0.5, 0.156, 0.156]], "relaxed_in": "r²SCAN+rVV10", "starting_structure": "a measured one from the Crystallography Open Database"}, "ground_state": {"method": "r²SCAN+rVV10", "program": "dft", "energy_above_hull_meV_per_atom": 6, "magnetic_order": "none"}, "notes_on_the_results": {"notes": ["Of the sites that DFT relaxed, the cheapest is Ag2.", "Relaxing moves the nearest atoms: 4 Te by up to 0.12 Å inwards; 6 Ag by 0.07 Å inwards on average.", "A learned potential (PET-OMat) gave DFT its first guesses. It also pushed the atoms around this vacancy to look for other minima, and the lowest that it reached in that way led DFT to a higher form. Also relaxed: Ag1, 0.06 eV higher (its largest move is Ag's 1.47 Å and its shortest new contact is Ag–Ag at 3.12 Å); Ag2 from a pushed guess, 0.07 eV higher (its largest move is Ag's 1.57 Å and its shortest new contact is Ag–Ag at 2.92 Å)."]}, "run_times": {"this_property": ["The learned potential PET-OMat, relaxations of a supercell with a vacancy (64 atoms, 2 defect positions): 66 s on 16 vCPUs (AMD EPYC).", "r²SCAN+rVV10 relaxation in a fixed cell, 5 runs (2×2×2 k-mesh): from 32 s to 2.5 min (both of those: 64 atoms, 5 steps) on 16 vCPUs, summing to 6.9 min.", "r²SCAN+rVV10 single point, 15 runs: from 10 s (65 atoms, 2×2×2 k-mesh) to 9.0 min (64 atoms, 5×5×5 k-mesh) on 16 vCPUs, summing to 26 min.", "Together these used 9.1 vCPU-hours.", "Its runs, timed or not, include those on the perfect crystal, but not any shared ones behind its element's energy."]}}